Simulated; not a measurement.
{"formula": "Y2GeO5", "space_group": "C2/c", "property": "vacancy", "of": {"defect": "Ge vacancy", "charge": 0}, "method": {"name": "r²SCAN supercell, relaxed in a fixed cell", "program": "dft", "known_error": "In 25 pure metals the vacancy's energy was 0.3 eV from the measured one on average and up to 1.1 eV off, and five vacancies other than O's in compounds with a gap were 0.2 to 1.1 eV too low; no alloy or metallic compound was checked, and of magnetic compounds only two oxides, whose O vacancies were 0.3 and 0.9 eV too high."}, "notes": ["Those differ slightly, which adds to the error of any difference between the runs, and can by itself fail a check.", "It is in a supercell of 96 atoms that repeats every 10.5 Å.", "In the compound the chemical potential of Ge is at most its element's, and wherever it is lower, the vacancy costs less by as much.", "Only the neutral defect was calculated, though in a crystal with a gap a charged one may cost less.", "The remaining notes are on the crystal's structure and ground state.", "The gap in r²SCAN is typically 20 to 30% too narrow, by our tests."], "caution": "Some of these results are doubtful; see the notes after them.", "values": {"formation_energy_with_its_atom_put_in_its_element_eV": 9.35, "the_same_with_no_atom_moved_eV": 12.1, "element_as": "Ge (space group Fd-3m)", "change_of_net_moment_muB": null}, "structure": {"cell": {"a": 14.874, "b": 6.837, "c": 10.466, "beta": 121.89}, "sites": [["Y", "8f", 0.0351, 0.2422, 0.4648], ["Y", "8f", 0.1376, 0.1281, 0.837], ["Ge", "8f", 0.1847, 0.4056, 0.3086], ["O", "8f", 0.0168, 0.0973, 0.8973], ["O", "8f", 0.0841, 0.4958, 0.1344], ["O", "8f", 0.1167, 0.2028, 0.3232], ["O", "8f", 0.1965, 0.1541, 0.6757], ["O", "8f", 0.2042, 0.4259, 0.9461]], "relaxed_in": "r²SCAN", "starting_structure": "a measured one from the Crystallography Open Database"}, "ground_state": {"method": "r²SCAN", "program": "dft", "energy_above_hull_meV_per_atom": 0, "magnetic_order": "none"}, "notes_on_the_results": {"notes": ["Relaxing moves the nearest atoms: 4 O by between 0.27 Å inwards and 0.32 Å outwards. That counts only the distance from the site, and the whole move is up to 1.20 Å. The distances that shorten by 0.4 Å or more, to under 3.6 Å, are 1 O–Y from 3.16 to 2.34 Å, 1 O–O from 2.87 to 1.32 Å, 1 O–Y from 4.09 to 3.26 Å, 1 O–Y from 3.71 to 3.30 Å, 1 O–Y from 4.31 to 3.47 Å, 1 O–O from 3.09 to 2.57 Å and 3 more, which may include new bonds.", "It has a moment of 2.00 μB. A state with another net moment lies within 0.01 eV of this one, so its moment is unsure. The crystal's gap in r²SCAN is 4.82 eV, and the vacancy leaves 4.0 electrons in it, about 0.5 eV above the valence band (from 0.3 to 0.7 eV in this cell), and 1.0 empty states in it, about 2.0 eV above the valence band, and 1.0 empty states in it, about 2.3 eV above the valence band. Further filled levels lie up to about 0.3 eV above the valence band.", "Many real oxides, nitrides and halides trap a hole on one or two anions beside a cation's vacancy, and a functional without exact exchange tends to spread it. So such a vacancy's empty levels may lie much deeper in the gap, and nothing here shows that it is a shallow acceptor.", "A learned potential (PET-OMat) gave DFT its first guess. It also pushed the atoms around this vacancy to look for other minima, and found eight low ones, of which DFT took the six lowest. None of those led DFT to a clearly lower form. Six further starting structures for DFT had a new bond or two between the vacancy's anions. Those gave no clearly lower form. Each guess in which two O had paired was also relaxed with spin on them from its first step. That gave the lowest form. Such a search can miss a still lower form. Also relaxed: the same site from a starting structure with bonded anions, 0.19 eV higher (its largest move is O's 1.69 Å, its shortest new contact is O–O at 1.47 Å and its highest filled level lies about 1.7 eV above the valence band); the same site from a pushed guess, 0.24 eV higher (its largest move is O's 1.34 Å, its shortest new contact is O–O at 1.43 Å and its highest filled level lies about 1.3 eV above the valence band); the same site from a starting structure with spin from the first step on a guess's pair of O, 0.24 eV higher (its largest move is O's 2.12 Å, its shortest new contact is O–O at 1.25 Å and its highest filled level lies about 0.5 eV above the valence band); the same site from another pushed guess, 0.31 eV higher; the same site from a starting structure with spin from the first step on a guess's pair of O, 0.40 eV higher; the same site from another pushed guess, 0.43 eV higher; the same site from a starting structure with bonded anions, 0.54 eV higher; the same site from a starting structure with bonded anions, 0.70 eV higher; the same site from a starting structure with spin from the first step on a guess's pair of O, 0.89 eV higher; the same site from another pushed guess, 0.94 eV higher; the same site from a starting structure with spin from the first step on a guess's pair of O, 1.16 eV higher. Part of that comparison is only on the relaxation's coarser k-points."]}, "run_times": {"this_property": ["The learned potential PET-OMat, relaxations of a supercell with a vacancy (95 atoms, 1 defect position): 88 s on 16 vCPUs (AMD EPYC).", "r²SCAN relaxation in a fixed cell, 19 runs (95 atoms, 4 k-points): from 58 s (10 steps) to 14 min (spin-polarised, 22 steps) on 16 vCPUs, summing to 47 min.", "r²SCAN relaxation in a fixed cell (96 atoms, 4 k-points, 5 steps): 2.1 min on 4 vCPUs (Intel Xeon).", "r²SCAN single point, 30 runs: from 13 s (32 atoms, 48 k-points) to 4.3 min (95 atoms, 16 k-points, spin-polarised) on 16 vCPUs, summing to 25 min.", "r²SCAN single point, 4 runs: from 10 s (32 atoms, 12 k-points) to 4.3 min (95 atoms, 4 k-points, spin-polarised) on 4 vCPUs, summing to 10 min.", "r²SCAN single point (95 atoms, 4 k-points, spin-polarised): 30 min on 4 vCPUs (Intel Xeon).", "Together these used 22 vCPU-hours.", "Its runs, timed or not, include those on the perfect crystal, but not any shared ones behind its element's energy."]}}